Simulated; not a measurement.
{"formula": "EuPdSbO6", "space_group": "P-31c", "property": "electric field gradients and quadrupole couplings", "method": {"name": "r²SCAN", "program": "dft", "known_error": "In our tests on 74 crystals, none a known magnet or with a U, 83 quadrupole couplings lay typically 10% from the measured ones, but small ones can be far off, and in four salts with nearly degenerate d orbitals Fe's Mössbauer splittings were mostly 1.6 to 3 times too large."}, "notes": ["The gradients are for atoms at rest. Vzz is the tensor's principal value of largest size. A coupling is the size of eQVzz/h, for the isotope's tabulated quadrupole moment Q (Stone, IAEA, INDC(NDS)-0833, 2021).", "Spin–orbit coupling is left out, which can move the gradients at and beside Eu and Sb. In our tests it moved some heavy elements' by next to nothing, and Bi's in Bi₂Se₃ by over half.", "The remaining notes are on the crystal's structure and ground state.", "r²SCAN puts Eu's filled 4f levels too high, which narrows the gap of a compound of divalent Eu or closes it, and its volume can be 5% too small. It also binds trivalent Eu too weakly, by about 0.6 eV for each Eu atom beyond its usual error, in our test against measurement.", "Beside the open 4f shell of trivalent Ce, Eu or Yb, the gap in r²SCAN usually opens at the 4f levels, and was 4 to 8 times too narrow in our tests on five oxides.", "r²SCAN can choose the wrong magnetic order, or give one to a crystal that really has none."], "caution": "The crystal's structure or ground state is in some doubt; see the notes after the results.", "values": {"sites": {"Eu": {"Vzz_1e21_V_per_m2": null}, "Pd": {"Vzz_1e21_V_per_m2": null}, "Sb": {"Vzz_1e21_V_per_m2": 5.19, "asymmetry": 0.09, "Vzz_axis": "along c", "isotope": "121Sb", "quadrupole_coupling_size_MHz": 68.2, "highest_NQR_line_MHz": 20.4}, "O": {"Vzz_1e21_V_per_m2": -11.8, "asymmetry": 0.65, "isotope": "17O", "quadrupole_coupling_size_MHz": 7.29, "highest_NQR_line_MHz": 2.04}}}, "structure": {"cell": {"a": 5.204, "c": 10.031}, "sites": [["Eu", "2b", 0, 0, 0], ["Pd", "2c", "1/3", "2/3", 0.25], ["Sb", "2d", "2/3", "1/3", 0.25], ["O", "12i", 0.0008, 0.3622, 0.6408]], "relaxed_in": "r²SCAN", "starting_structure": "a guess, made by putting other elements into another crystal's structure, and relaxing or resizing it with learned potentials"}, "ground_state": {"method": "r²SCAN", "program": "dft", "energy_above_hull_meV_per_atom": 0, "magnetic_order": "ferromagnetic", "kind_of_order_is_decided_in_this_method": false}, "notes_on_the_results": {"notes": ["In 10²¹ V/m², Vzz comes out as −7.57 (asymmetry 0.64) at Eu. That isn't given as a value, since the f shell isn't half full, and this calculation can't be relied on for which of its orbitals are filled.", "In 10²¹ V/m², Vzz comes out as −1.43 (asymmetry 0.01) at Pd. That isn't given as a value, since it's what is left of large parts that cancel, on which our codes have disagreed.", "By Löwdin's projections, Sb's p orbital along the axis of Vzz holds 0.57 electrons, and the two across it 0.60 each on average. These counts move charge from anions to cations, so they compare only between sites with like neighbours, and to about 0.03 electron. In our tests an imbalance of under 0.2 electron followed the gradient poorly.", "The gradients are those of the magnetic state, whose order, uneven filling of the orbitals or slight distortion can give a site a gradient or an asymmetry that the structure's symmetry forbids. Where it makes a site's atoms differ, the largest is given. Vzz runs from −11.8 to −10.6 at O. An NQR line leaves out the hyperfine field of that order, which would split it.", "The remaining notes are on the crystal's structure and ground state.", "Its Eu has a moment of about 6 μB, which marks it as trivalent, or nearly so. The real trivalent ion has no moment in its ground state, since its orbital moment, which is left out here, cancels its spin. r²SCAN also puts its one empty majority-spin 4f level at or just above the Fermi level, which closes any real gap or makes it far too narrow.", "A distortion to a lower symmetry strains the crystal by up to 0.3% and shifts atoms by up to 0.01 Å, which is averaged out in the structure that is given."]}, "run_times": {"this_property": ["r²SCAN single point with electric field gradients (72 atoms, 48 k-points, spin-polarised): 33 min on 32 vCPUs (Intel Xeon).", "r²SCAN single point (72 atoms, 48 k-points, spin-polarised): 16 min on 32 vCPUs (AMD EPYC).", "Together these used 26 vCPU-hours."]}}